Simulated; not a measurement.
{"formula": "Ba2AuHfSe5", "space_group": "Cmc2_1", "property": "Mössbauer parameters", "of": {"nucleus": "197Au"}, "method": {"name": "r²SCAN+rVV10", "program": "dft", "known_error": "Those of linear gold(I) were 11 to 38% too small, and those of square-planar gold(III) up to 1.9 mm/s off, most of all where the measured one is near zero."}, "notes": ["Spin–orbit coupling is left out, which can move the gradients at and beside Au and Hf. In our tests it moved some heavy elements' by next to nothing, and Bi's in Bi₂Se₃ by over half."], "values": {"sites": {"Au": {"isomer_shift_mm_per_s": null, "quadrupole_splitting_mm_per_s": -3.02, "Vzz_1e21_V_per_m2": -26.0, "asymmetry": 0.78, "Vzz_axis": "towards a neighbouring Se"}}}, "structure": {"cell": {"a": 4.019, "b": 19.348, "c": 12.936}, "sites": [["Ba", "4a", 0, 0.123, 0], ["Ba", "4a", 0, 0.1235, 0.3904], ["Au", "4a", 0, 0.4598, 0.1147], ["Hf", "4a", 0, 0.2155, 0.6954], ["Se", "4a", 0, 0.0726, 0.7209], ["Se", "4a", 0, 0.291, 0.0547], ["Se", "4a", 0, 0.2924, 0.334], ["Se", "4a", 0, 0.3494, 0.6962], ["Se", "4a", 0, 0.498, 0.4363]], "relaxed_in": "r²SCAN+rVV10", "starting_structure": "a calculated one from the Alexandria database"}, "ground_state": {"method": "r²SCAN+rVV10", "program": "dft", "energy_above_hull_meV_per_atom": 77, "magnetic_order": "none"}, "notes_on_the_results": {"notes": ["The parameters are for atoms at rest. Velocities are for the γ ray of 77.3 keV. The splitting has the sign of eQVzz, for the ground level's tabulated quadrupole moment Q of +547 mb (Stone, IAEA, INDC(NDS)-0833, 2021).", "At Au the isomer shift comes out as +1.48 mm/s.", "By Löwdin's projections in the DFT code, Au's d orbitals hold 9.60 electrons, and dxy + dx²−y² − (dxz + dyz)/2 − dz² is +0.15, with z along the axis of Vzz. These counts move charge from anions to cations, so they compare only between sites with like neighbours, and to about 0.03 electron. A positive imbalance makes Vzz more positive, but uneven p orbitals, which aren't counted, often outweigh it.", "The isomer shift is against a source in Pt, from the density at the nucleus by a straight line that is fitted to the measured shifts of 12 sites. It misses those by nearly a fifth of their range, so the shift isn't given as a value."]}, "run_times": {"this_property": ["r²SCAN+rVV10 single point with electric field gradients (18 atoms, 432 k-points): 61 s on 16 vCPUs (Intel Xeon).", "r²SCAN+rVV10 single point with electric field gradients on a coarser k-mesh as a check (18 atoms, 180 k-points): 4.1 min on 4 vCPUs (Intel Xeon).", "r²SCAN+rVV10 single point (18 atoms, 180 k-points): 59 s on 16 vCPUs (AMD EPYC).", "Together these used 48 vCPU-minutes."]}}